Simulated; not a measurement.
{"formula": "K2MnInBr6", "space_group": "P-1", "property": "electric field gradients and quadrupole couplings", "method": {"name": "r²SCAN+U+rVV10 (U = 1.7 eV on Mn)", "program": "dft", "known_error": "In our tests on 74 crystals, none a known magnet or with a U, 83 quadrupole couplings lay typically 10% from the measured ones, but small ones can be far off, and in four salts with nearly degenerate d orbitals Fe's Mössbauer splittings were mostly 1.6 to 3 times too large."}, "notes": ["The gradients are for atoms at rest. Vzz is the tensor's principal value of largest size. A coupling is the size of eQVzz/h, for the isotope's tabulated quadrupole moment Q (Stone, IAEA, INDC(NDS)-0833, 2021). A site's number counts its element's sites in the structure's order.", "Spin–orbit coupling is left out, which can move the gradients at and beside In. In our tests it moved some heavy elements' by next to nothing, and Bi's in Bi₂Se₃ by over half.", "The gradients are those of the magnetic state, whose order, uneven filling of the orbitals or slight distortion can give a site a gradient or an asymmetry that the structure's symmetry forbids. Where it makes a site's atoms differ, the largest is given. An NQR line leaves out the hyperfine field of that order, which would split it.", "The remaining notes are on the crystal's structure and ground state.", "In our tests on five chlorides and bromides, the gap in r²SCAN with a U was up to 1.5 eV too narrow.", "r²SCAN+U+rVV10 can choose the wrong magnetic order, or give one to a crystal that really has none."], "caution": "Some of these results are doubtful; see the notes after them.", "values": {"sites": {"K1": {"Vzz_1e21_V_per_m2": -0.9, "asymmetry": 0.61, "isotope": "39K", "quadrupole_coupling_size_MHz": 1.32, "highest_NQR_line_MHz": 0.698}, "K2": {"Vzz_1e21_V_per_m2": -0.79, "asymmetry": 0.19, "isotope": "39K", "quadrupole_coupling_size_MHz": 1.15, "highest_NQR_line_MHz": 0.581}, "K3": {"Vzz_1e21_V_per_m2": -0.77, "asymmetry": 0.34, "isotope": "39K", "quadrupole_coupling_size_MHz": 1.12, "highest_NQR_line_MHz": 0.568}, "K4": {"Vzz_1e21_V_per_m2": -0.99, "asymmetry": 0.67, "isotope": "39K", "quadrupole_coupling_size_MHz": 1.45, "highest_NQR_line_MHz": 0.777}, "Mn1": {"Vzz_1e21_V_per_m2": 2.21, "asymmetry": 0.63, "isotope": "55Mn", "quadrupole_coupling_size_MHz": 17.6, "highest_NQR_line_MHz": 4.95}, "Mn2": {"Vzz_1e21_V_per_m2": 2.18, "asymmetry": 0.75, "isotope": "55Mn", "quadrupole_coupling_size_MHz": 17.4, "highest_NQR_line_MHz": 4.79}, "In1": {"Vzz_1e21_V_per_m2": 2.9, "asymmetry": 0.64, "isotope": "115In", "quadrupole_coupling_size_MHz": 54.2, "highest_NQR_line_MHz": 8.72}, "In2": {"Vzz_1e21_V_per_m2": -1.91, "asymmetry": 0.86, "isotope": "115In", "quadrupole_coupling_size_MHz": 35.6, "highest_NQR_line_MHz": 5.56}, "In3": {"Vzz_1e21_V_per_m2": -3.9, "asymmetry": 0.56, "isotope": "115In", "quadrupole_coupling_size_MHz": 72.9, "highest_NQR_line_MHz": 11.8}, "In4": {"Vzz_1e21_V_per_m2": 4.05, "asymmetry": 0.63, "isotope": "115In", "quadrupole_coupling_size_MHz": 75.6, "highest_NQR_line_MHz": 12.2}, "Br1": {"Vzz_1e21_V_per_m2": 16.7, "asymmetry": 0.19, "Vzz_axis": "towards a neighbouring Mn", "isotope": "79Br", "quadrupole_coupling_size_MHz": 125, "highest_NQR_line_MHz": 62.9}, "Br2": {"Vzz_1e21_V_per_m2": 28.3, "asymmetry": 0.31, "Vzz_axis": "towards a neighbouring In", "isotope": "79Br", "quadrupole_coupling_size_MHz": 211, "highest_NQR_line_MHz": 107}, "Br3": {"Vzz_1e21_V_per_m2": 16.8, "asymmetry": 0.22, "Vzz_axis": "towards a neighbouring Mn", "isotope": "79Br", "quadrupole_coupling_size_MHz": 125, "highest_NQR_line_MHz": 63.1}, "Br4": {"Vzz_1e21_V_per_m2": 14.3, "asymmetry": 0.1, "Vzz_axis": "at 15° to its shortest bond (to Mn)", "isotope": "79Br", "quadrupole_coupling_size_MHz": 107, "highest_NQR_line_MHz": 53.4}, "Br5": {"Vzz_1e21_V_per_m2": 31.5, "asymmetry": 0.03, "Vzz_axis": "towards a neighbouring In", "isotope": "79Br", "quadrupole_coupling_size_MHz": 235, "highest_NQR_line_MHz": 118}, "Br6": {"Vzz_1e21_V_per_m2": 30.5, "asymmetry": 0.09, "Vzz_axis": "towards a neighbouring In", "isotope": "79Br", "quadrupole_coupling_size_MHz": 227, "highest_NQR_line_MHz": 114}, "Br7": {"Vzz_1e21_V_per_m2": 30.9, "asymmetry": 0.08, "Vzz_axis": "towards a neighbouring In", "isotope": "79Br", "quadrupole_coupling_size_MHz": 231, "highest_NQR_line_MHz": 115}, "Br8": {"Vzz_1e21_V_per_m2": 28.9, "asymmetry": 0.2, "Vzz_axis": "towards a neighbouring In", "isotope": "79Br", "quadrupole_coupling_size_MHz": 216, "highest_NQR_line_MHz": 109}, "Br9": {"Vzz_1e21_V_per_m2": 14.4, "asymmetry": 0.05, "Vzz_axis": "towards a neighbouring Mn", "isotope": "79Br", "quadrupole_coupling_size_MHz": 108, "highest_NQR_line_MHz": 53.8}, "Br10": {"Vzz_1e21_V_per_m2": 17.6, "asymmetry": 0.24, "Vzz_axis": "towards a neighbouring Mn", "isotope": "79Br", "quadrupole_coupling_size_MHz": 131, "highest_NQR_line_MHz": 66.3}, "Br11": {"Vzz_1e21_V_per_m2": 15.9, "asymmetry": 0.33, "Vzz_axis": "towards a neighbouring Mn", "isotope": "79Br", "quadrupole_coupling_size_MHz": 118, "highest_NQR_line_MHz": 60.3}, "Br12": {"Vzz_1e21_V_per_m2": 28.7, "asymmetry": 0.17, "Vzz_axis": "towards a neighbouring In", "isotope": "79Br", "quadrupole_coupling_size_MHz": 214, "highest_NQR_line_MHz": 108}}}, "structure": {"cell": {"a": 7.283, "b": 13.201, "c": 13.461, "alpha": 74.01, "beta": 89.45, "gamma": 88.53}, "sites": [["K", "2i", 0.0133, 0.164, 0.5793], ["K", "2i", 0.0377, 0.677, 0.0726], ["K", "2i", 0.4552, 0.4045, 0.3249], ["K", "2i", 0.4604, 0.9339, 0.8406], ["Mn", "2i", 0.0132, 0.7405, 0.7534], ["Mn", "2i", 0.458, 0.2557, 0.7463], ["In", "1a", 0, 0, 0], ["In", "1e", 0.5, 0.5, 0], ["In", "1f", 0.5, 0, 0.5], ["In", "1g", 0, 0.5, 0.5], ["Br", "2i", 0.1063, 0.1374, 0.1406], ["Br", "2i", 0.1105, 0.6374, 0.6078], ["Br", "2i", 0.1488, 0.4241, 0.1387], ["Br", "2i", 0.1718, 0.1443, 0.8], ["Br", "2i", 0.1851, 0.6181, 0.3361], ["Br", "2i", 0.2006, 0.9289, 0.6115], ["Br", "2i", 0.2968, 0.1652, 0.3834], ["Br", "2i", 0.3072, 0.3788, 0.5586], ["Br", "2i", 0.3249, 0.703, 0.8452], ["Br", "2i", 0.3462, 0.8538, 0.0979], ["Br", "2i", 0.3617, 0.3989, 0.8304], ["Br", "2i", 0.4162, 0.8801, 0.3701]], "relaxed_in": "r²SCAN+U+rVV10 (U = 1.7 eV on Mn)", "starting_structure": "a calculated one from the Alexandria database"}, "ground_state": {"method": "r²SCAN+U+rVV10", "program": "dft", "energy_above_hull_meV_per_atom": 59, "magnetic_order": "antiferromagnetic", "kind_of_order_is_decided_in_this_method": false}, "notes_on_the_results": {"notes": ["By Löwdin's projections, Br5's p orbital along the axis of Vzz holds 1.65 electrons, and the two across it 1.93 each on average; Br6's p orbital along the axis of Vzz holds 1.65 electrons, and the two across it 1.93 each on average; Br7's p orbital along the axis of Vzz holds 1.67 electrons, and the two across it 1.93 each on average. These counts move charge from anions to cations, so they compare only between sites with like neighbours, and to about 0.03 electron. In our tests such counts followed large changes of a gradient, but not always those of about 10%.", "Where the asymmetry is near 1, Vzz's sign and axis say little.", "The remaining notes are on the crystal's structure and ground state.", "The crystal's relaxation began in space group P2_1/c with 20 atoms in the primitive cell, and didn't keep that symmetry.", "Against the structure on which the magnetic orders were first compared, the lowest one's relaxation strains the crystal by up to 3.2% and shifts atoms by up to 0.52 Å."]}, "run_times": {"this_property": ["r²SCAN+U+rVV10 single point with electric field gradients (80 atoms, 24 k-points, spin-polarised): 6.4 min on 32 vCPUs (Intel Xeon).", "r²SCAN+U+rVV10 single point (80 atoms, 24 k-points, spin-polarised): 10 min on 32 vCPUs (Intel Xeon).", "Together these used 9.0 vCPU-hours."]}}